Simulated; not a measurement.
{"formula": "CrSe3", "space_group": "P2_1/c", "property": "one free layer's structure and bands, and the energy to peel it off the crystal", "method": {"name": "r²SCAN+rVV10, with HSE06 for the gap that is marked so", "program": "dft", "known_error": "Layers with moments or a Hubbard U are all but untested against measurement, and in our tests of r²SCAN+rVV10 on others its exfoliation energies lay within the wide scatter of measurements for three crystals and 35% under the one measurement for a fourth, the gaps of 11 monolayers were on average a fifth narrower than tunnelling spectra give on a substrate (which itself narrows them), and the ionisation energies of three dichalcogenides were within 0.15 eV of the usual values on a substrate, so that with the narrow gaps their affinities came out 0.4 to 0.6 eV too large, while wide-gap BN's ionisation energy was 1.5 eV too small. Those tests were all without HSE06."}, "notes": ["X lies along the layer's a, and Y along its b.", "The layer's values leave out spin–orbit coupling.", "The free layer keeps the order of spins that it has within the crystal, and no other was tried.", "The shortest contact between the crystal's layers is Se–Se.", "The layer was relaxed with about 14 Å of vacuum between its images, keeping its symmetry, and wasn't tested for distortions or unstable vibrations. Its cell is converged to about 0.3% by its stress, with any steps made between relaxations in fixed cells.", "The space group and the ground state are the bulk crystal's, as are the sizes of the errors in the later notes, though their warnings about the method hold for the layer too.", "The remaining notes are on the crystal's structure and ground state.", "Without a U, the gap in r²SCAN+rVV10 of a compound with moments on an open d shell can be several times too narrow.", "r²SCAN+rVV10 can choose the wrong magnetic order, or give one to a crystal that really has none."], "caution": "Some of these results are doubtful; see the notes after them.", "structure": {"free_layer": {"layer_group_in_its_standard_setting": "pman", "cell": {"a": 10.34, "b": 10.503, "gamma": 90.0}, "columns": ["element", "x", "y", "height_Å", "moment_within_its_sphere_μB"], "atoms": [["Cr", 0.7227, 0.5, -0.07, -2.75], ["Cr", 0.7773, 0.0, -0.07, 2.75], ["Cr", 0.0, 0.3284, 0.0, 2.75], ["Cr", 0.0, 0.6716, 0.0, 2.75], ["Cr", 0.5, 0.1716, 0.0, -2.75], ["Cr", 0.5, 0.8284, 0.0, -2.75], ["Cr", 0.2227, 0.0, 0.07, 2.75], ["Cr", 0.2773, 0.5, 0.07, -2.75], ["Se", 0.5464, 0.5, -1.872, -0.02], ["Se", 0.9536, 0.0, -1.872, 0.02], ["Se", 0.6794, 0.1584, -1.688, 0.0], ["Se", 0.6794, 0.8416, -1.688, 0.0], ["Se", 0.8206, 0.3416, -1.688, 0.0], ["Se", 0.8206, 0.6584, -1.688, 0.0], ["Se", 0.0901, 0.5, -1.482, -0.03], ["Se", 0.4099, 0.0, -1.482, 0.03], ["Se", 0.1121, 0.1627, -1.419, -0.07], ["Se", 0.1121, 0.8373, -1.419, -0.07], ["Se", 0.3879, 0.3373, -1.419, 0.07], ["Se", 0.3879, 0.6627, -1.419, 0.07], ["Se", 0.6121, 0.3373, 1.419, 0.07], ["Se", 0.6121, 0.6627, 1.419, 0.07], ["Se", 0.8879, 0.1627, 1.419, -0.07], ["Se", 0.8879, 0.8373, 1.419, -0.07], ["Se", 0.5901, 0.0, 1.482, 0.03], ["Se", 0.9099, 0.5, 1.482, -0.03], ["Se", 0.1794, 0.3416, 1.688, 0.0], ["Se", 0.1794, 0.6584, 1.688, 0.0], ["Se", 0.3206, 0.1584, 1.688, 0.0], ["Se", 0.3206, 0.8416, 1.688, 0.0], ["Se", 0.0464, 0.0, 1.872, 0.02], ["Se", 0.4536, 0.5, 1.872, -0.02]], "relaxed_in": "r²SCAN+rVV10"}, "bulk_crystal": {"cell": {"a": 7.387, "b": 10.337, "c": 10.54, "beta": 117.99}, "sites": [["Cr", "4e", 0.0012, 0.0002, 0.1721], ["Cr", "4e", 0.0119, 0.2224, 0.5039], ["Se", "4e", 0.2265, 0.5901, 0.574], ["Se", "4e", 0.2149, 0.6121, 0.2333], ["Se", "4e", 0.2166, 0.6123, 0.909], ["Se", "4e", 0.2584, 0.1786, 0.927], ["Se", "4e", 0.2584, 0.1807, 0.2442], ["Se", "4e", 0.2874, 0.0458, 0.5948]], "relaxed_in": "r²SCAN+rVV10", "starting_structure": "a guess, made by putting other elements into another crystal's structure, and relaxing or resizing it with learned potentials"}}, "values": {"exfoliation_energy_meV_per_Å2": 20.5, "exfoliation_energy_meV_per_atom": 70, "layer_band_gap_eV": 1.08, "layer_gap_is_direct": null, "layer_least_direct_gap_eV": 1.14, "layer_least_direct_gap_at": "a point 0.4 of the way from Γ to X", "layer_band_gap_hse06_eV": 1.71, "layer_ionisation_energy_eV": 5.95, "layer_electron_affinity_eV": 4.87, "layer_magnetic_order": "antiferromagnetic", "layer_thickness_between_outermost_nuclei_Å": 3.74, "layer_strain_when_freed_percent": {"least": -0.4, "greatest": 0.0}, "layer_spacing_in_the_crystal_Å": 6.52, "shortest_contact_between_layers_Å": 3.68}, "ground_state": {"method": "r²SCAN+rVV10", "program": "dft", "energy_above_hull_meV_per_atom": 4, "magnetic_order": "antiferromagnetic"}, "notes_on_the_results": {"notes": ["The layer's gap comes out indirect, with its valence top at a point 0.7 of the way from Γ to X and its conduction bottom at a point 0.3 of the way from Γ to X, but by under 0.1 eV, too little for the method to settle.", "In HSE06, by the DFT code, at the same positions and without spin–orbit coupling, the layer's gap is 1.71 eV. The crystal's gap in HSE06 is 1.54 eV.", "The remaining notes are on the crystal's structure and ground state.", "Against the structure on which the magnetic orders were first compared, the lowest one's relaxation strains the crystal by up to 2.3% and shifts atoms by up to 0.10 Å."]}, "run_times": {"this_property": ["r²SCAN+rVV10 single point, 12 runs (32 atoms, spin-polarised): from 30 s (9 k-points, cell with vacuum) to 79 s (54 k-points) on 16 vCPUs (Intel Xeon), summing to 12 min.", "r²SCAN+rVV10 relaxation in a fixed cell, 5 runs (32 atoms, 9 k-points, spin-polarised, cell with vacuum): from 78 s (4 steps) to 91 s (5 steps) on 16 vCPUs (Intel Xeon), summing to 7.3 min.", "r²SCAN+rVV10 single point with band energies, 4 runs (32 atoms, 9 k-points, spin-polarised, cell with vacuum): from 1.9 min (bands at 10 k-points) to 11 min (bands at 86 k-points) on 16 vCPUs (Intel Xeon), summing to 25 min.", "HSE06 single point with band energies, 2 runs (32 atoms, spin-polarised): 3.4 min (4 k-points, bands at 3 k-points, cell with vacuum) and 3.6 min (12 k-points, bands at 7 k-points) on 32 vCPUs (Intel Xeon).", "Together these used 15 vCPU-hours."]}}